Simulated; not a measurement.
{"formula": "CaO", "space_group": "P6_3/mmc", "property": "relaxed structure and formation energy", "method": {"name": "r²SCAN", "program": "dft", "known_error": "On oxides and halides in our tests, it missed measured formation enthalpies by 0.07 eV per atom and volumes by 1% on average. Its competing phases and elements may have used any of our builds. Put on one zero, their energies agreed within 0.13 meV per atom in nine of ten, but about one magnetic run in fifty ended in another state."}, "notes": ["A learned potential took the relaxation's first steps, and DFT finished it. No distortion of lower symmetry was looked for, except any that an order of spins or orbitals brings, so the crystal may be unstable against one.", "The hull is built from a list of measured and predicted phases of these elements, in the same method. Most of those were relaxed by a learned potential and then loosely by DFT, which in a few left the potential's cell as it was.", "A label such as Ca1 counts that element's sites, in the structure's order.", "The formation energy is relative to fcc Ca and O₂ molecules.", "The gap in r²SCAN is typically 20 to 30% too narrow, by our tests."], "structure": {"cell": {"a": 3.358, "c": 45.159}, "sites": [["Ca", "2a", 0, 0, 0], ["Ca", "2c", "1/3", "2/3", 0.25], ["Ca", "4e", 0, 0, 0.1256], ["Ca", "4f", "1/3", "2/3", 0.0628], ["Ca", "4f", "1/3", "2/3", 0.6872], ["O", "4e", 0, 0, 0.218], ["O", "4f", "1/3", "2/3", 0.1564], ["O", "4f", "1/3", "2/3", 0.5308], ["O", "4f", "1/3", "2/3", 0.5948]], "relaxed_in": "r²SCAN", "before_relaxation": {"source": "a guess, made by putting other elements into another crystal's structure, and relaxing or resizing it with learned potentials", "space_group": "Cmcm", "cell": {"a": 3.364, "b": 5.826, "c": 45.184}, "sites": [["Ca", "4a", 0, 0, 0], ["Ca", "4c", 0, 0.3267, 0.25], ["Ca", "8f", 0, 0.0061, 0.6256], ["Ca", "8f", 0, 0.3302, 0.0627], ["Ca", "8f", 0, 0.3402, 0.6871], ["O", "8f", 0, 0.0066, 0.718], ["O", "8f", 0, 0.3266, 0.1563], ["O", "8f", 0, 0.3342, 0.5308], ["O", "8f", 0, 0.3387, 0.5947]]}}, "values": {"formation_energy_eV_per_atom": -3.165, "energy_above_hull_meV_per_atom": 54, "cohesive_energy_eV_per_atom": 5.63, "band_gap_eV": 3.98, "gap_is_direct": false, "least_direct_gap_eV": 4.33, "density_g_per_cm3": 3.38, "volume_Å3_per_atom": 13.78, "magnetic_order": "none", "dimensions_of_bonding": 3, "is_polar": false, "nearest_neighbours_Å": {"Ca–O": 2.39}, "neighbours": {"Ca1, Ca3 and Ca5": "6 O at 2.39 Å [CaO₆ octahedron]", "Ca2 and Ca4": "6 O at 2.42 Å [CaO₆ trigonal prism]", "O1, O2, O3 and O4": "6 Ca at 2.39 to 2.42 Å"}, "shortest_distances_of_other_pairs_Å": {"Ca–Ca": 3.36}, "lowest_mixture_of_other_formulas": [{"formula": "Ca3O2(O2)", "space_group": "Pnma", "share_of_atoms": 0.875, "formation_energy_eV_per_atom": -2.575, "structure_is_by_analogy": true}, {"formula": "Ca", "share_of_atoms": 0.125}], "energy_above_that_mixture_meV_per_atom": -912}, "measured": ["Measured on CaO (rocksalt, Fm-3m): band gap 6.9 eV.", "Measured on CaO (Fm-3m): band gap 7.0 eV.", "Measured on CaO (Fm-3m): band gap 7.03 eV.", "Measured on CaO (Fm-3m): cohesive energy 1062.5 kJ/mol (298 K, standard enthalpy of atomisation).", "Measured on CaO (Fm-3m): cohesive energy 253.9 kcal/mol (experimental atomization energy per formula unit).", "Measured on CaO (Fm-3m): cohesive energy 1062 kJ/mol (standard enthalpy of atomization).", "Measured on CaO (Fm-3m): density 3.3 g/cm³ (298 K).", "Measured on CaO (Fm-3m): density 3.32 g/cm³ (293 K, approximate).", "Measured on CaO (lime, cubic, Fm-3m): density 3.4 g/cm³.", "Measured on CaO (rock salt, Fm-3m): formation enthalpy -151.7 kcal/mol.", "Measured on CaO (cubic, Fm-3m): formation enthalpy -635.5 kJ/mol (293 K).", "Measured on CaO (Fm-3m): formation enthalpy -635.5 kJ/mol (298.15 K).", "Measured on CaO (NaCl structure, Fm-3m): smallest direct gap 6.88 eV (2 K, at X).", "Measured on CaO (phase not stated): smallest direct gap 6.93 eV (85 K, from exciton states).", "Measured on CaO (Fm-3m): volume 13.91 Å³/atom (diffraction).", "Measured on CaO (Fm-3m): volume 13.95 Å³/atom (298 K, diffraction).", "Measured on CaO (Fm-3m): volume 13.92 Å³/atom (298 K, diffraction)."], "notes_on_the_results": {"notes": ["The crystal's relaxation began in space group Cmcm with 32 atoms in the primitive cell, and ended within 0.03 Å of the higher symmetry of space group P6_3/mmc.", "Through its 6 O, each Ca shares edges with 12 Ca, and corners with 6 Ca (Ca–O–Ca 179 to 180°).", "The crystal lies 54 meV per atom above another structure of this formula, a measured one (COD 9006712) in space group Fm-3m. That structure has a formation energy of −3.219 eV per atom and 13.8 Å³ per atom, and is listed with 2 atoms in its primitive cell. On its own mesh of k-points, that structure's gap is 4.2 eV in r²SCAN.", "No moments survive from a start with parallel spins.", "The band gap is indirect, from Γ to M. The least direct gap lies at M."]}, "run_times": {"relaxation_and_ground_state": ["The learned potential PET-MAD, first guess at the structure, which DFT may not use (32 atoms): 17 s on 4 vCPUs (AMD EPYC).", "r²SCAN single point (32 atoms, 49 k-points, spin-polarised): 17 s on 16 vCPUs (AMD EPYC).", "r²SCAN relaxation, 2 runs (32 atoms): 16 s (121 k-points, 2 steps) and 20 s (49 k-points, 6 steps) on 16 vCPUs (AMD EPYC).", "r²SCAN single point with band energies, 2 runs (32 atoms, 49 k-points): 15 s (bands at 17 k-points) and 28 s (bands at 54 k-points) on 16 vCPUs (AMD EPYC).", "Together these used 27 vCPU-minutes."]}}